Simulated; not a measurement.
{"reaction": "[InCl2(NMe2)]2 → 2 InCl2(NMe2)", "what": "Splitting the dimer of dichloro(dimethylamido)indium, in the gas", "ligands": {"NMe2": "dimethylamido"}, "about": "Each species is calculated as one uncharged molecule in vacuum, in its lowest form found, whatever its form in a real solid, liquid or vapour. Molecules are chosen to fill series, and some have never been made.", "series": ["Splitting the dimer of MCl2(NMe2), in the gas", "Splitting the dimer of In(NMe2)Z2, in the gas", "Splitting the dimer of InCl2Z, in the gas"], "method": {"program": "The DFT code, in Gaussian basis sets, with all electrons and scalar relativity (X2C).", "structures": "Shapes, conformers and spins were searched with the learned potential OrbMol-v2. The lowest few of each spin were then relaxed in PBE0-D3(BJ), which also gave the harmonic vibrations. That used x2c-TZVPPall on C and H, and the energies' basis on other atoms.", "energies": "Single points on those structures, each with a search for lower electronic states, in x2c-TZVPPall (quadruple zeta from K on) with added diffuse functions, and with no counterpoise correction. Open shells are unrestricted, and so is a singlet where that lowers it. Each species has the spin that is lowest in ωB97M-V, which is the main method. ωB97M(2) is a double hybrid.", "CCSD(T)": "On restricted Hartree–Fock orbitals, in x2c-TZVPPall, plus MP2's change on going to x2c-QZVPPall with added diffuse functions. Hf to Hg instead have cc-pwCVTZ-PP and cc-pwCVQZ-PP, with core potentials. The valence is correlated, with any shells just under it, and the rest is frozen. It isn't extrapolated to a complete basis.", "thermal_terms": "An ideal gas at 1 bar, of rigid rotors with PBE0-D3(BJ)'s unscaled harmonic vibrations. The entropy of modes under about 100 cm⁻¹ is damped by Grimme's formula. Only one conformer counts, so entropies and free energies of floppy molecules are rough. All the methods share these terms, and the spin–orbit shift.", "charges_and_bond_orders": "Intrinsic charges and spin populations come from the DFT code's own form of intrinsic atomic orbitals, and bond orders are Wiberg–Mayer indices in similar orbitals.", "spin_orbit_coupling": "Its shift is that of self-consistent two-component PBE0, in a triple-zeta basis with spin–orbit core potentials on heavy atoms. A light degenerate radical has its first-order lowering instead, and a free F, Cl or Br atom has its hydride's shift plus that lowering (an atom's from the DFT code's built-in PBE atom)."}, "check_against_measurements": "This reaction counts as unchecked, as the check had too few cases like it. On 20 measured enthalpies of splitting dimers (halides of Li, Na, K, Al, Ga, In, Sn and Fe, and Al2Me6), ωB97M-V is off by a mean of 5 kJ/mol (3.1%), and passes the marks that were set beforehand.", "check_of_the_search": "Of 139 random reactions that were searched again, with 2.5 times the effort and other random starts, 0 of 263 species and 2 of 32 saddles came out over 4 kJ/mol lower. The largest fall in a barrier was 41 kJ/mol (13%). The reaction enthalpies moved by a mean of 0.1 kJ/mol (0.04%). That leaves out 1 whose repeat hadn't ended.", "products_less_reactants": {"enthalpy_at_298_K_kJ_per_mol": {"ωB97M-V": 251.3, "PBE0-D3(BJ)": 242.0, "r²SCAN-D4": 245.5, "ωB97M(2)": 257.1, "CCSD(T)": 259.0}, "agreement": "The 5 values agree on its sign. They span 17 kJ/mol, or 7% of ωB97M-V's.", "its_parts_kJ_per_mol": {"ωB97M-V electronic energy": 259.8, "spin–orbit shift": -0.2, "PBE0-D3(BJ) zero-point energy": -10.1, "heating to 298 K": 1.7}, "PBE0-D3(BJ)_entropy_at_298_K_J_per_mol_K": 224, "ωB97M-V_Gibbs_energy_at_1_bar_kJ_per_mol": {"298 K": 185, "500 K": 140, "700 K": 98}, "D3(BJ)_dispersion's_part_of_PBE0's_value_kJ_per_mol": 38.2}, "ceilings_on_the_rate": {"method": "A rough ceiling, as no path was searched: the equilibrium constant, times the rate at which the two products would rejoin if every collision of hard spheres 5 Å across did so, and at most kT/h. A barrier to rejoining, a change of spin or the need to line up makes the real rate lower, perhaps by powers of ten. It's the forward rate alone, in the high-pressure limit, so a small molecule at a reactor's pressure can be far slower, and a surface far faster. The rates aren't checked against measurements, and an error of 10 kJ/mol changes one 8-fold at 300 °C. The methods share their entropies, whose error can be tenfold too, and isn't in the spread.", "200 °C": {"log10_of_the_rate_per_s": {"ωB97M-V": -6.9, "PBE0-D3(BJ)": -5.9, "r²SCAN-D4": -6.3, "ωB97M(2)": -7.5, "CCSD(T)": -7.8}, "spread_across_methods_in_powers_of_ten": 1.9, "in_ωB97M-V": {"set_by": "the products' parting", "ΔH_kJ_per_mol": 249, "log10_of_the_prefactor_of_exp(−ΔH/RT)_per_s": 20.6}}, "300 °C": {"log10_of_the_rate_per_s": {"ωB97M-V": -2.2, "PBE0-D3(BJ)": -1.3, "r²SCAN-D4": -1.6, "ωB97M(2)": -2.7, "CCSD(T)": -2.9}, "spread_across_methods_in_powers_of_ten": 1.5, "in_ωB97M-V": {"set_by": "the products' parting", "ΔH_kJ_per_mol": 247, "log10_of_the_prefactor_of_exp(−ΔH/RT)_per_s": 20.4}}, "400 °C": {"log10_of_the_rate_per_s": {"ωB97M-V": 1.1, "PBE0-D3(BJ)": 1.8, "r²SCAN-D4": 1.6, "ωB97M(2)": 0.7, "CCSD(T)": 0.5}, "spread_across_methods_in_powers_of_ten": 1.3, "in_ωB97M-V": {"set_by": "the products' parting", "ΔH_kJ_per_mol": 246, "log10_of_the_prefactor_of_exp(−ΔH/RT)_per_s": 20.2}}}, "species": [{"species": "[InCl2(NMe2)]2", "name": "dichloro(dimethylamido)indium dimer", "formula": "C4H12Cl4In2N2", "spin": "singlet", "starts_relaxed": {"by the learned potential": 64, "by DFT, until clearly higher": 1}, "in_PBE0-D3(BJ)": {"bonds_to_the_centre": [{"ligand": "Cl", "count": 4, "distances_Å": {"In–Cl": 2.328}, "bond_order": 0.86, "relaxed_force_constant_N_per_m": 203, "ligand's_intrinsic_charge_e": -0.39}, {"ligand": "NMe2", "count": 2, "binds": "bridging", "distances_Å": {"In–N": [2.196, 2.196]}, "sum_of_those_bonds'_orders": 1.02, "ligand's_intrinsic_charge_e": -0.21}], "angles_degrees": {"Cl–In–Cl": [122], "Cl–In–N": [110, 111], "N–In–N": [87]}, "distance_between_the_centres_Å": 3.184, "bond_order_between_the_centres": 0.04, "centre's_charge_e": {"intrinsic": 0.98, "Bader": 1.65}, "dipole_moment_D": 0.24, "highest_filled_level_eV": -8.05, "orbital_gap_eV": 6.12, "zero_point_energy_kJ_per_mol": 448.9, "entropy_at_298_K_J_per_mol_K": 593, "strongest_harmonic_infrared_bands_[cm⁻¹,km/mol]": [[339, 69], [378, 123], [482, 140], [939, 144], [3024, 142]], "atoms_Å": "In 0.000 0.000 0.000; Cl 0.702 1.843 1.237; Cl -2.244 -0.595 -0.154; C 1.767 1.178 -2.232; N 0.933 -0.005 -1.988; C -0.028 -0.184 -3.082; H 2.485 1.318 -1.424; H 2.323 1.073 -3.168; H 1.150 2.079 -2.299; H -0.683 0.688 -3.168; H 0.492 -0.316 -4.036; H -0.650 -1.062 -2.909; In 2.110 -1.807 -1.555; Cl 1.288 -3.621 -2.759; Cl 4.383 -1.310 -1.477; C 0.444 -2.956 0.778; N 1.232 -1.760 0.458; C 2.224 -1.508 1.509; H -0.297 -3.150 0.002; H -0.082 -2.829 1.729; H 1.091 -3.835 0.861; H 2.909 -2.356 1.607; H 1.733 -1.352 2.474; H 2.813 -0.621 1.280"}}, {"species": "InCl2(NMe2)", "name": "dichloro(dimethylamido)indium", "formula": "C2H6Cl2InN", "spin": "singlet", "starts_relaxed": {"by the learned potential": 24, "by DFT, until clearly higher": 1}, "in_PBE0-D3(BJ)": {"bonds_to_the_centre": [{"ligand": "Cl", "count": 2, "distances_Å": {"In–Cl": 2.31}, "bond_order": 0.9, "relaxed_force_constant_N_per_m": 215, "ligand's_intrinsic_charge_e": -0.37}, {"ligand": "NMe2", "count": 1, "distances_Å": {"In–N": 1.985}, "bond_order": 0.94, "relaxed_force_constant_N_per_m": 335, "ligand's_intrinsic_charge_e": -0.29}], "angles_degrees": {"Cl–In–Cl": [119], "Cl–In–N": [120]}, "centre's_charge_e": {"intrinsic": 1.03, "Bader": 1.61}, "dipole_moment_D": 2.83, "highest_filled_level_eV": -6.68, "orbital_gap_eV": 4.63, "zero_point_energy_kJ_per_mol": 219.4, "entropy_at_298_K_J_per_mol_K": 408, "strongest_harmonic_infrared_bands_[cm⁻¹,km/mol]": [[382, 71], [1008, 106], [1242, 71], [2982, 206], [3017, 82]], "atoms_Å": "In 0.000 0.000 0.000; Cl -1.329 -0.650 1.774; Cl -0.655 1.784 -1.312; C 2.561 -0.605 -1.484; N 1.689 -0.964 -0.394; C 2.152 -2.082 0.388; H 2.685 -1.440 -2.187; H 2.164 0.244 -2.042; H 3.561 -0.329 -1.121; H 2.257 -2.985 -0.228; H 1.457 -2.312 1.198; H 3.133 -1.876 0.839"}}], "notes_on_the_results": {"remarks": ["The dimer is bridged by 2 NMe2."]}, "run_times": ["search over shapes, conformers and spins, with the learned potential OrbMol-v2, 2 runs (12 to 24 atoms): 48 to 297 s each on 4 vCPUs (AMD EPYC).", "PBE0-D3(BJ) relaxations and vibrations, in the DFT code (24 atoms): 623 s on 16 vCPUs (AMD EPYC).", "single points in four functionals, with PBE0's charges and bond orders, in the DFT code (24 atoms): 164 s on 16 vCPUs (AMD EPYC).", "PBE0-D3(BJ) relaxations and vibrations, in the DFT code (12 atoms): 151 s on 8 vCPUs (AMD EPYC).", "single points in four functionals, with PBE0's charges and bond orders, in the DFT code (12 atoms): 81 s on 8 vCPUs (AMD EPYC).", "PBE0 single points without and with spin–orbit coupling, in the DFT code (24 atoms): 45 s on 8 vCPUs (AMD EPYC).", "CCSD(T) in a triple-zeta basis, and MP2 in a quadruple-zeta one, in the DFT code (24 atoms): 67 s on one H200.", "PBE0 single points without and with spin–orbit coupling, in the DFT code (12 atoms): 22 s on 4 vCPUs (AMD EPYC).", "CCSD(T) in a triple-zeta basis, and MP2 in a quadruple-zeta one, in the DFT code (12 atoms): 85 s on 16 vCPUs (Intel Xeon)."]}